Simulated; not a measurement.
{"title": "HF breaking the last Ge–Si back bond of (*Si)Ge(OH)₃, with H₂O as the proton's relay, on Si(111), with one H on each top Si atom", "sort": "cleavage of the last back bond", "process": "chemical etching, by neutral molecules or atoms in a vacuum, with no ions, light or solvent", "equation": "(*Si)Ge(OH)₃ + HF(g) + H₂O(g) → *SiH + GeF(OH)₃(g) + H₂O(g)", "notation": "A star marks an atom that is bound to the rest of the solid, a dot a dangling bond, and (g) one molecule or atom in the gas.", "surface": "Si(111), with one H on each top Si atom. In place of one H, a further Ge atom with OH, OH and OH was bound to the surface.", "molecules": ["HF, hydrogen fluoride", "H₂O, water"], "series": [{"series": "A molecule breaks one of a surface atom's bonds (the etchant: HF; the surface: Si(111), with one H on each top Si atom; the site: 1; the bond: to *Si (a back bond); the atom's end groups: (OH)₃; the atom's bonds to the solid: 1; the added atom: Ge)", "what_changes": "the proton's relay", "here": "H₂O"}, {"series": "A molecule breaks one of a surface atom's bonds (the etchant: HF; the proton's relay: H₂O; the surface: Si(111), with one H on each top Si atom; the site: 1; the bond: to *Si (a back bond); the atom's bonds to the solid: 1; the added atom: Ge)", "what_changes": "the atom's end groups", "here": "(OH)₃"}], "method": {"slab": "The slab was cut from the bulk crystal, with 3 bilayers and an H-capped back. The lowest bilayer and its H are held. For this record DFT relaxed all but the 27 held atoms of the slab's 78 (GeSi₅₄H₂₀O₃), in a periodic cell of 11.53 by 11.53 Å at 120° (1.15 nm²) that is 27.5 Å high.", "dft": "Plane-wave PAW DFT in our DFT code, with a cutoff of 570 eV (around which the plane waves fade out), a 2×2 mesh of k-points shifted from Γ by 0.5 and 0.5 of a step, Gaussian smearing of 0.01 eV and a dipole correction. Each gas is one molecule in a box, at the same cutoff. Structures were converged on r²SCAN+rVV10's own forces, to 0.03 eV/Å unless a doubt says otherwise, by our optimiser, in which a learned potential only chooses the next point. Each energy is then a single point with a search for lower electronic states, magnetic ones included. The values in HSE06-D3(BJ), rev-vdW-DF2, RPBE and ωB97M-V are such single points on r²SCAN+rVV10's structures, and not those methods' own minima or saddles. RPBE has no dispersion term, so can put a state that dispersion binds, as it does a large adsorbed molecule, far too high. VASP 6.6.1 repeated r²SCAN+rVV10's single points, with its own PAW datasets and a cutoff of 600 eV.", "search": "Paths were searched with the potential PET-MAD (PET-MAD-S 1.6, learned from r²SCAN without spin), with D3(BJ) added. From 1 choice of reacting atoms it relaxed 173 poses with the bonds half made, tried to climb from 26 of them to saddles, and drove the bonds from 16 other starts, and found 17 paths, repeats included. 2 of the lowest paths were then tried in DFT. The record gives one that runs downhill from the gas if there is one, and otherwise the lowest, preferring those without side reactions. Each saddle has a negative curvature in DFT, and was followed down on both sides. A lower path, or another reaction altogether, may exist. Any barrier between the gas and the path's start wasn't searched for in DFT. Beside those counts, a second search from 35 new starts, with another learned potential, offered DFT no further path. The lowest product was also sought by a second search, from new starts. Adsorbed forms were then sought again, by 236 relaxations on PET-MAD, this time also keeping those in which a proton passes to a base. DFT relaxed none of the new forms.", "clusters": "A value “on a cluster” is the slab's in ωB97M-V, plus the named method's less ωB97M-V's on H15FGeO4Si4, which is cut from each structure around the reacting atoms, with H on its 9 cut bonds. A gas is its own cluster. Those runs are our DFT code's, all-electron and scalar-relativistic, with the functionals in x2c-TZVPPall with added diffuse functions, and with no counterpoise correction. CCSD(T) is on restricted Hartree–Fock orbitals, with a frozen core and frozen natural orbitals, in x2c-TZVPPall, and MP2 adds the step to x2c-QZVPPall with diffuse functions, without extrapolating. Whatever the cluster leaves out, such as most of a molecule's binding by dispersion, stays the hybrid's. As a test of the cut, the change from r²SCAN+rVV10 to ωB97M-V in the barrier differs by 0.01 eV between cluster and slab, or 0% of that value.", "zero_point_terms": "They are harmonic, from the vibrations of 16 atoms at and around the reacting bonds, with all the others held.", "warnings": "The optimiser's points go through the program's interface for dynamics, which can warn of a trajectory's energy whenever the search jumps to an unrelated structure. A real change of electronic state at a given structure shows against its single point, and is then listed as a doubt."}, "known_errors": ["Where 17 saddles from the same search were set against experiments, mostly for small molecules on silicon and metals, r²SCAN+rVV10's energy from the gas was off by 0.38 eV on average (70% of their mean size), and too low in 16. Against seven measured activation energies of eliminations from silanes, halodisilanes and germanes in the gas, r²SCAN+rVV10 with zero-point terms was off by 0.18 eV on average (8%), and missed our mark on the changes between like reactions (0.28 eV off, or about 100% of their mean size). On those molecules ωB97M-V (7%) and CCSD(T) (5%) met our marks. The highest step of one atom's removal didn't predict the measured activation energies of eight whole etches of Si and SiO₂, and missed our mark. Three of those, all by halogens or their atoms, had a stage for which no path to a stable product was found, and the other five were off by 0.8 eV on average (about 80%).", "In a random 44 steps with a whole barrier, a harder search from another seed moved that by a mean 0.04 eV (3%), and lowered no highest saddle by over 0.05 eV, but in two it found only a barrier 0.3 or 0.5 eV (5 or 48%) higher. Of eight with a partial or stray path, it lowered one by 1.05 eV (75% of those barriers' mean). Of 11 with no barrier, it gave a saddle in one. ", "Energies are electronic ones, extrapolated to no smearing, with no zero-point, thermal or entropy terms and no spin–orbit coupling. They hold for this slab and coverage, and the slab's size wasn't varied for this case.", "A lower adsorbed form may still lie nearby. "], "reacting_bonds": {"mechanism_searched": "The reacting Ge atom gains F, and the Si atom from which it parts gains H. The proton goes by way of H₂O, which takes it and gives up one of its own.", "site_and_mechanism": "by a relay", "bonds_to_form": ["Ge72–F79", "O81–H80", "Si46–H82"], "bonds_to_break": ["F79–H80", "O81–H82", "Ge72–Si46"]}, "outcome": "One saddle was found on the path.", "values": [{"quantity": "barrier"}, {"quantity": "saddle's energy from the gas"}, {"quantity": "reverse barrier"}, {"quantity": "adsorption energy", "definition": "The energy of the adsorbed complex less that of the reactants apart. It's negative where the gas binds, before it reacts. Only places near the reacting sites were searched.", "eV": {"r²SCAN+rVV10": -1.2, "CCSD(T) on a cluster": -1.02, "HSE06-D3(BJ)": -1.11, "rev-vdW-DF2": -1.12, "RPBE": -0.64, "ωB97M-V": -1.06, "r²SCAN+rVV10 in VASP": -1.22}, "agreement": "The slab's 4 methods with dispersion agree on the sign, and span 0.14 eV, or 12% of r²SCAN+rVV10's value. RPBE, without dispersion, has the same sign as r²SCAN+rVV10.", "zero_point_term_to_add_eV": {"r²SCAN+rVV10": 0.21}}, {"quantity": "reaction energy", "definition": "The energy of the products apart less that of the reactants apart. It's negative where the step releases energy. The surface after was relaxed from this path's end, and may not be in its lowest form.", "eV": {"r²SCAN+rVV10": -0.07, "CCSD(T) on a cluster": -0.03, "HSE06-D3(BJ)": 0.17, "rev-vdW-DF2": 0.06, "RPBE": -0.36, "ωB97M-V": -0.03, "r²SCAN+rVV10 in VASP": -0.02}, "agreement": "The slab's 4 methods with dispersion disagree on the sign, and span 0.24 eV. RPBE, without dispersion, has the same sign as r²SCAN+rVV10.", "zero_point_term_to_add_eV": {"r²SCAN+rVV10": -0.01}}, {"quantity": "reaction energy before anything leaves", "definition": "The energy of the path's end less that of the reactants apart.", "eV": {"r²SCAN+rVV10": -0.84, "CCSD(T) on a cluster": -0.74, "HSE06-D3(BJ)": -0.61, "rev-vdW-DF2": -0.65, "RPBE": -0.41, "ωB97M-V": -0.77, "r²SCAN+rVV10 in VASP": -0.81}, "agreement": "The slab's 4 methods with dispersion agree on the sign, and span 0.23 eV, or 27% of r²SCAN+rVV10's value. RPBE, without dispersion, has the same sign as r²SCAN+rVV10.", "zero_point_term_to_add_eV": {"r²SCAN+rVV10": 0.12}}, {"quantity": "desorption energy of what leaves", "definition": "The energy of the products apart less that of the path's end. It includes the surface's relaxation afterwards, and no barrier to it was searched for.", "eV": {"r²SCAN+rVV10": 0.77, "CCSD(T) on a cluster": 0.72, "HSE06-D3(BJ)": 0.78, "rev-vdW-DF2": 0.71, "RPBE": 0.05, "ωB97M-V": 0.74, "r²SCAN+rVV10 in VASP": 0.79}, "agreement": "The slab's 4 methods with dispersion agree on the sign, and span 0.07 eV, or 9% of r²SCAN+rVV10's value. RPBE, without dispersion, has the same sign as r²SCAN+rVV10.", "zero_point_term_to_add_eV": {"r²SCAN+rVV10": -0.13}}], "notes": ["A separate search over sites and conformers found no product of this equation alone that lies more than 0.05 eV below this path's."], "states": {"about": "All of these are r²SCAN+rVV10's, unless a key names another method. An atom's number is its place in the cell, and a bonded neighbour is any atom within about 1.3 times the sum of the covalent radii, which at a saddle can be a mere contact. Energies count from the surface before the step, with any arriving gas far away. An imaginary wavenumber is from DFT's curvature along a direction that the optimiser's model gave, so its size is a lower limit. Stiff vibrations are the harmonic ones above 1300 cm⁻¹, of the atoms around the reacting bonds alone. Bader's charges are left out where their basins were doubtful, and on a slab with covalent bonds between like atoms, where their signs can mislead. Löwdin's are on another scale, and are too positive by the electrons that their orbitals miss, as their mean shows. A slab's gap and edges are those of the whole thin slab at its k-points, surface states and underside included, so they aren't the material's own. Those points omit Γ, so they can overstate even the slab's gap, and serve only to compare states. Where a molecule has no bound empty level, its LUMO is a state of its box. The dipole is the whole cell's, and is positive where its positive end is on top.", "in_order": [{"state": "the surface before the step", "is": "a minimum", "lengths_Å": {"Ge72–Si46": 2.37}, "stiff_vibrations_per_cm": [3793, 3806, 3816], "bonded_neighbours_Å": {"Si46": "Si43 2.34, Si45 2.34, Si37 2.34, Ge72 2.37", "Ge72": "O75 1.77, O73 1.78, O77 1.78, Si46 2.37"}, "loewdin_charges_e": {"Si46": -0.01, "Ge72": 1.29, "mean of all atoms": 0.04}, "gap_eV": {"r²SCAN+rVV10": 1.42, "HSE06-D3(BJ)": 1.85}, "band_edges_from_the_vacuum_eV": {"r²SCAN+rVV10": {"highest_filled": -5.15, "lowest_empty": -3.73}, "HSE06-D3(BJ)": {"highest_filled": -5.41, "lowest_empty": -3.56}}, "dipole_e_Å": -0.07}, {"state": "the first arriving gas", "is": "a molecule of HF", "lengths_Å": {"F79–H80": 0.92}, "stiff_vibrations_per_cm": [4095], "bonded_neighbours_Å": {"F79": "H80 0.92", "H80": "F79 0.92"}, "loewdin_charges_e": {"F79": -0.46, "H80": 0.53, "mean of all atoms": 0.04}, "homo_lumo_gap_eV": {"r²SCAN+rVV10": 9.73, "HSE06-D3(BJ)": 10.74}}, {"state": "the second arriving gas", "is": "a molecule of H₂O", "lengths_Å": {"O81–H82": 0.96}, "stiff_vibrations_per_cm": [1643, 3811, 3912], "bonded_neighbours_Å": {"O81": "H82 0.96, H83 0.96", "H82": "O81 0.96"}, "loewdin_charges_e": {"O81": -0.73, "H82": 0.43, "mean of all atoms": 0.04}, "homo_lumo_gap_eV": {"r²SCAN+rVV10": 7.22, "HSE06-D3(BJ)": 7.97}}, {"state": "the adsorbed complex", "is": "a minimum off the path, the lowest that was found with the gas whole, which may lie at another site", "energy_eV": -1.2, "lengths_Å": {"O81–H80": 1.47, "F79–H80": 0.99, "O81–H82": 0.96, "H83–O73": 1.67, "F79–H78": 1.8}, "stiff_vibrations_per_cm": [1650, 2782, 3254, 3576, 3730, 3810, 3857], "bonded_neighbours_Å": {"O73": "H74 0.97, Ge72 1.81", "H78": "O77 0.98", "F79": "H80 0.99", "H80": "F79 0.99", "O81": "H82 0.96, H83 0.99", "H82": "O81 0.96", "H83": "O81 0.99"}, "loewdin_charges_e": {"O73": -0.73, "H78": 0.41, "F79": -0.5, "H80": 0.45, "O81": -0.67, "H82": 0.43, "H83": 0.4, "mean of all atoms": 0.04}, "gap_eV": {"r²SCAN+rVV10": 1.42, "HSE06-D3(BJ)": 1.85}, "dipole_e_Å": 0.08}, {"state": "the path's start", "is": "a minimum", "energy_eV": -1.13, "lengths_Å": {"Ge72–F79": 3.7, "O81–H80": 1.47, "Si46–H82": 4.7, "F79–H80": 0.99, "O81–H82": 0.99, "Ge72–Si46": 2.39}}, {"state": "the saddle", "is": "a saddle", "energy_eV": 1.06, "lengths_Å": {"Ge72–F79": 1.89, "O81–H80": 0.99, "Si46–H82": 1.84, "F79–H80": 1.66, "O81–H82": 1.29, "Ge72–Si46": 2.8}, "angles_deg": {"H80–F79–Ge72": 99, "Si46–Ge72–F79": 88, "F79–H80–O81": 138, "H82–O81–H80": 93, "O81–H82–Si46": 162, "Ge72–Si46–H82": 54}, "imaginary_wavenumber_per_cm": 1016, "stiff_vibrations_per_cm": [1368, 1579, 3304, 3359, 3780, 3802, 3835], "bonded_neighbours_Å": {"Si46": "H82 1.84, Si37 2.36, Si45 2.38, Si43 2.38, Ge72 2.80", "Ge72": "O77 1.76, O73 1.77, O75 1.80, F79 1.89, Si46 2.80", "F79": "Ge72 1.89", "H80": "O81 0.99", "O81": "H83 0.98, H80 0.99", "H82": "Si46 1.84"}, "loewdin_charges_e": {"Si46": -0.04, "Ge72": 1.5, "F79": -0.54, "H80": 0.43, "O81": -0.56, "H82": 0.2, "mean of all atoms": 0.04}, "gap_eV": {"r²SCAN+rVV10": 1.42, "HSE06-D3(BJ)": 1.85}, "dipole_e_Å": -0.01}, {"state": "the path's end", "is": "a minimum", "energy_eV": -0.84, "lengths_Å": {"Ge72–F79": 1.74, "O81–H80": 0.97, "Si46–H82": 1.5, "F79–H80": 2.1, "O81–H82": 3.04, "Ge72–Si46": 4.57}, "stiff_vibrations_per_cm": [1625, 2152, 3366, 3715, 3802, 3824, 3837], "bonded_neighbours_Å": {"Si46": "H82 1.50, Si45 2.34, Si43 2.35, Si37 2.35", "Ge72": "O75 1.73, O77 1.74, O73 1.75, F79 1.74", "F79": "Ge72 1.74", "H80": "O81 0.97", "O81": "H83 0.97, H80 0.97", "H82": "Si46 1.50"}, "loewdin_charges_e": {"Si46": 0.15, "Ge72": 1.74, "F79": -0.51, "H80": 0.42, "O81": -0.69, "H82": -0.06, "mean of all atoms": 0.04}, "gap_eV": {"r²SCAN+rVV10": 1.42, "HSE06-D3(BJ)": 1.85}, "dipole_e_Å": 0.11}, {"state": "the surface after the step", "is": "a minimum", "lengths_Å": {"Si46–H82": 1.5}, "stiff_vibrations_per_cm": [2145], "bonded_neighbours_Å": {"Si46": "H82 1.50, Si37 2.35, Si45 2.35, Si43 2.35", "H82": "Si46 1.50"}, "loewdin_charges_e": {"Si46": 0.15, "H82": -0.05, "mean of all atoms": 0.04}, "gap_eV": {"r²SCAN+rVV10": 1.42, "HSE06-D3(BJ)": 1.85}, "band_edges_from_the_vacuum_eV": {"r²SCAN+rVV10": {"highest_filled": -5.04, "lowest_empty": -3.62}, "HSE06-D3(BJ)": {"highest_filled": -5.27, "lowest_empty": -3.43}}, "dipole_e_Å": 0.0}, {"state": "the first leaving gas", "is": "a molecule of GeH₃O₃F", "lengths_Å": {"Ge72–F79": 1.73}, "stiff_vibrations_per_cm": [3836, 3836, 3838], "bonded_neighbours_Å": {"Ge72": "F79 1.73, O75 1.74, O77 1.74, O73 1.74", "F79": "Ge72 1.73"}, "loewdin_charges_e": {"Ge72": 1.77, "F79": -0.5, "mean of all atoms": 0.05}, "homo_lumo_gap_eV": {"r²SCAN+rVV10": 6.94, "HSE06-D3(BJ)": 7.99}}, {"state": "the second leaving gas", "is": "a molecule of H₂O", "lengths_Å": {"O81–H80": 0.96}, "stiff_vibrations_per_cm": [1642, 3810, 3912], "bonded_neighbours_Å": {"H80": "O81 0.96", "O81": "H80 0.96, H83 0.96"}, "loewdin_charges_e": {"H80": 0.43, "O81": -0.73, "mean of all atoms": 0.04}, "homo_lumo_gap_eV": {"r²SCAN+rVV10": 7.22, "HSE06-D3(BJ)": 7.97}}]}, "structures": {"about": "Positions in Å of the reacting groups and the atoms that hold them, with the vacuum along +z. The minima and saddles are r²SCAN+rVV10's. The slab is periodic in its plane, so two bonded atoms may be printed a cell apart.", "the path's start": "Si37 5.78 5.55 13.77; Si43 1.92 5.54 13.77; Si45 3.84 2.20 13.79; Si46 3.85 4.43 14.50; Ge72 3.79 4.47 16.88; O73 5.39 4.10 17.62; H74 5.70 4.88 18.10; O75 3.52 6.07 17.58; H76 2.87 6.60 17.11; O77 2.60 3.39 17.60; H78 2.88 2.45 17.59; F79 3.72 0.85 17.66; H80 4.53 1.11 18.16; O81 5.69 1.73 18.82; H82 5.69 2.64 18.43; H83 6.53 1.33 18.58", "the saddle": "Si37 5.75 5.56 13.83; Si43 1.91 5.55 13.88; Si45 3.83 2.25 13.79; Si46 3.86 4.45 14.69; Ge72 3.12 5.23 17.27; O73 4.08 5.24 18.76; H74 3.87 4.49 19.32; O75 3.87 6.73 16.62; H76 4.65 6.92 17.15; O77 1.46 5.82 17.33; H78 0.87 5.07 17.51; F79 2.56 3.45 17.56; H80 4.03 2.70 17.49; O81 4.94 2.89 17.13; H82 4.49 3.73 16.26; H83 5.25 2.09 16.65", "the path's end": "Si37 5.76 5.55 13.78; Si43 1.92 5.56 13.80; Si45 3.84 2.22 13.76; Si46 3.84 4.43 14.54; Ge72 2.74 6.01 18.68; O73 2.38 6.57 20.30; H74 3.17 6.67 20.84; O75 3.84 6.96 17.75; H76 4.71 6.51 17.72; O77 1.21 5.88 17.87; H78 0.49 5.78 18.50; F79 3.47 4.43 18.83; H80 5.45 4.56 18.15; O81 6.00 5.33 17.97; H82 3.85 4.40 16.03; H83 6.57 5.08 17.22"}, "run_times": ["relaxations with the learned potential PET-MAD and D3(BJ) (78 atoms): 85 s on 8 vCPUs (Intel Xeon).", "r²SCAN+rVV10 relaxation in our DFT code, with the learned potential PET-MAD choosing the steps, 13 runs (72 to 83 atoms): 27 to 130 s each on 16 vCPUs (AMD EPYC, Intel Xeon).", "r²SCAN+rVV10 single point in our DFT code, with a search for lower electronic states, 16 runs (72 to 83 atoms): 51 to 149 s each on 16 vCPUs (AMD EPYC, Intel Xeon).", "search for the step's paths with the learned potential PET-MAD and D3(BJ) (83 atoms): 2,552 s on 16 vCPUs (AMD EPYC).", "starts for a second search with the learned potential PET-MAD and D3(BJ) (83 atoms): 201 s on 8 vCPUs (Intel Xeon).", "searches for saddles and their ends with a learned potential, and not DFT (83 atoms): 140 s on one shared H100.", "r²SCAN+rVV10 relaxation of a molecule in our DFT code, with the learned potential PET-MAD choosing the steps, 5 runs (2 to 8 atoms): 11 to 69 s each on 8 vCPUs (AMD EPYC, Intel Xeon).", "r²SCAN+rVV10 single point of a molecule in our DFT code, with a search for lower electronic states, 5 runs (2 to 8 atoms): 12 to 35 s each on 8 vCPUs (AMD EPYC, Intel Xeon).", "r²SCAN+rVV10 search for saddles and their ends in our DFT code, with the learned potential PET-MAD choosing the steps (83 atoms): 887 s on 16 vCPUs (Intel Xeon).", "search for the lowest product with the learned potential PET-MAD and D3(BJ), 2 runs (80 to 83 atoms): 80 to 109 s each on 16 vCPUs (AMD EPYC, Intel Xeon).", "first guesses at the step's saddles with the learned potential PET-MAD and D3(BJ) (80 atoms): 292 s on 16 vCPUs (AMD EPYC).", "relaxations with a learned potential, and not DFT (72 atoms): 12 s on one shared H100.", "checks of the proposed structures with the learned potential PET-MAD and D3(BJ) (80 atoms): 56 s on 8 vCPUs (AMD EPYC).", "rev-vdW-DF2 single point of a molecule in our DFT code, with a search for lower electronic states, 4 runs (2 to 8 atoms): 9 to 22 s each on 8 vCPUs (AMD EPYC).", "RPBE single point of a molecule in our DFT code, with a search for lower electronic states, 4 runs (2 to 8 atoms): 6 to 16 s each on 8 vCPUs (AMD EPYC, Intel Xeon).", "HSE06-D3(BJ) single point of a molecule in our DFT code, with a search for lower electronic states, 4 runs (2 to 8 atoms): 12 to 35 s each on 8 vCPUs (AMD EPYC).", "ωB97M-V single point of a molecule in our DFT code, with a search for lower electronic states, 4 runs (2 to 8 atoms): 30 to 93 s each on 8 vCPUs (AMD EPYC).", "rev-vdW-DF2 single point in our DFT code, with a search for lower electronic states (78 atoms): 60 s on 16 vCPUs (Intel Xeon).", "RPBE single point in our DFT code, with a search for lower electronic states (78 atoms): 58 s on 16 vCPUs (Intel Xeon).", "HSE06-D3(BJ) single point in our DFT code, with a search for lower electronic states (78 atoms): 14 s on one H200.", "ωB97M-V single point in our DFT code, with a search for lower electronic states (78 atoms): 43 s on one H200.", "rev-vdW-DF2 single points on 4 structures in our DFT code, with a search for lower electronic states (83 atoms): 183 s on 16 vCPUs (AMD EPYC).", "RPBE single points on 4 structures in our DFT code, with a search for lower electronic states (83 atoms): 179 s on 16 vCPUs (Intel Xeon).", "HSE06-D3(BJ) single points on 4 structures in our DFT code, with a search for lower electronic states (83 atoms): 56 s on one H200.", "ωB97M-V single points on 4 structures in our DFT code, with a search for lower electronic states (83 atoms): 187 s on one H200.", "r²SCAN+rVV10 force constants by finite differences in our DFT code, 5 runs (72 to 83 atoms): 179 to 757 s each on 16 vCPUs (AMD EPYC, Intel Xeon).", "r²SCAN+rVV10 force constants by finite differences in our DFT code, 4 runs (2 to 8 atoms): 25 to 235 s each on 8 vCPUs (AMD EPYC).", "search for adsorbed complexes with the learned potential PET-MAD and D3(BJ), 2 runs (83 atoms): 797 to 970 s each on 16 vCPUs (AMD EPYC).", "single points of a molecule or a capped cluster in HSE06-D3(BJ), ωB97M-V, r²SCAN+rVV10, in a triple-zeta basis, in our DFT code, 9 runs (2 to 25 atoms): 3 to 44 s each on 8 vCPUs (AMD EPYC, Intel Xeon).", "CCSD(T) of a molecule or a capped cluster in a triple-zeta basis, with MP2 in a quadruple-zeta one, in our DFT code (20 atoms): 121 s on 16 vCPUs (AMD EPYC).", "CCSD(T) of a molecule or a capped cluster in a triple-zeta basis, with MP2 in a quadruple-zeta one, in our DFT code, 5 runs (2 to 14 atoms): 4 to 62 s each on 8 vCPUs (AMD EPYC).", "CCSD(T) of a molecule or a capped cluster in a triple-zeta basis, with MP2 in a quadruple-zeta one, in our DFT code, 3 runs (25 atoms): 85 to 222 s each on 32 vCPUs (AMD EPYC, Intel Xeon)."]}